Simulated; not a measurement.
{"formula": "BaNiSi3", "space_group": "Cmcm", "property": "plasma frequency and Fermi velocity", "method": {"name": "r²SCAN", "program": "The DFT code and BoltzTraP2 26.3.1", "known_error": "In our tests on 28 metals, its plasma frequencies missed the measured ones by 13% in the median and were mostly too high, most of all in the magnets Fe and FeSn, at 1.7 and 2.6 times the measured."}, "notes": ["BoltzTraP2 interpolated the bands from 1184 irreducible k-points. The sums over the Fermi surface are at 300 K, without spin–orbit coupling. The plasma frequency is Drude's, unscreened. All electrons are taken to have one mean free path λ, which isn't calculated. Correlations that make electrons heavier are left out."], "values": {"plasma_frequency_eV": 4.13, "rms_fermi_velocity_1e5_m_per_s": 5.58, "resistivity_times_mean_free_path_1e-16_ohm_m2": 18.2, "lowest_plasma_frequency_eV": 2.87, "highest_plasma_frequency_eV": 4.72, "resistivity_times_mean_free_path_along_best_axis_1e-16_ohm_m2": 14.0, "resistivity_times_mean_free_path_along_worst_axis_1e-16_ohm_m2": 33.5}, "structure": {"cell": {"a": 6.09, "b": 10.008, "c": 6.106}, "sites": [["Ba", "4c", 0, 0.2373, 0.25], ["Ni", "4c", 0, 0.6151, 0.25], ["Si", "4c", 0, 0.8736, 0.25], ["Si", "8e", 0.2827, 0, 0]], "relaxed_in": "r²SCAN", "starting_structure": "a calculated one from the Alexandria database"}, "ground_state": {"method": "r²SCAN", "program": "dft", "energy_above_hull_meV_per_atom": 92, "magnetic_order": "none"}, "notes_on_the_results": {"notes": ["The plasma frequency is 4.72 eV along a, 4.55 along c and 2.87 along b, with a root mean square of 4.13. On their own k-mesh, these sums have 0.39 states per eV and atom at the Fermi level.", "The resistivity times λ is 14.0 × 10⁻¹⁶ Ω m² along a, 15.8 along c and 33.5 along b, with a harmonic mean of 18.2."]}, "run_times": {"this_property": ["r²SCAN single point with band energies, 7 runs (10 atoms, 240 k-points): from 7 s (bands at 80 k-points) to 32 s (bands at 1,184 k-points) on 16 vCPUs (AMD EPYC), summing to 93 s.", "BoltzTraP2, band interpolation and Boltzmann transport, 4 runs (10 atoms, 5 bands): from 7 s (80 irreducible k-points) to 14 s (1,184 irreducible k-points) on 4 vCPUs (AMD EPYC), summing to 36 s.", "Together these used 27 vCPU-minutes."]}}